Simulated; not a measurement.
{"material": "amorphous SiO₂/largely crystalline HfO₂ with an oxide layer of 50% C and 50% Dy", "family": "dipole layers between amorphous silica and largely crystalline hafnia", "design": {"dopant": "Dy", "codopant": "C", "share": 50}, "added_cations_1e14_per_cm2": {"C": 3.63, "Dy": 3.63}, "method": "Learned potentials made this structure. NEP89 quenched the two films, and PET-MAD relaxed them, and then, with every mass set to 25 u, melted the middle of the stack at 5000 K, held it at 3200 K for 4.5 ps, cooled it to 1400 K in 9 ps and then to 100 K, and relaxed it. r²SCAN in our DFT code at 500 eV (PAW, Γ point, dipole correction) then relaxed it for up to 12 steps, towards 0.12 eV/Å. Atoms tagged 0 stayed where the potentials put them, and those tagged 2 moved as one body. The undoped stacks' and crystalline oxides' values were calculated beforehand in our DFT code, with the same PAW files. A threshold shift is the vacuum step of a blank, which is the same stack with a layer of HfO₂, less this stack's. The learned potential is poor for open 4f shells, so it melted Y in place of Dy, and only the DFT relaxation tells the two apart. There Dy is trivalent, with its 4f electrons held in the core, so their levels are left out of the gap. In trials with C alone, no chain of bonds joined the silica to the hafnia in 12 of 16 cells. The shift of such a cell is that of two separate faces with the oxide between them, and not of a bonded gate stack. About half of the carbon was free CO₂.", "check_against_measurements": "This method missed its check: for six elements, differences between mean shifts were 0.32 V off, where 0.25 was allowed and predicting no change gives 0.44. That supports a large change's direction, and not its size. The other quantities are unchecked. No measured shift was compared for C. Measured with Dy alone, in other stacks: about −0.25 V from a 1 nm cap, of which an unknown share reached the interface (Van Elshocht et al., Journal of Vacuum Science and Technology B 27, 209, 2009).", "limits": "There is no silicon channel, gate metal or fixed charge, and the layer was put at the interface by hand. The potentials have no explicit long-range electrostatics. PET-MAD's energies favour large dipoles more than r²SCAN's do, so it probably exaggerates differences between layers. The slab's free faces can set its gap. The melt's height is fixed by an assumed volume for each oxide, which the added thickness mostly repeats.", "note": "This is one small glass. Its step scatters from glass to glass by 0.6 to 1.2 V, depending on the layer, so only the mean of many is a prediction. A state's shares are as our DFT code divides it among the atoms, and another division would give other shares.", "caution": "Some of these results are doubtful; see the notes after them.", "zero_of_the_shifts": "The blank only adds HfO₂ to HfO₂, which should shift nothing, yet its vacuum step lies 0.26 ± 0.05 V from that of the stack with no layer, for an unknown cause. So the zero of these shifts is unsure by about that much, and those from the blank were mostly more negative than the measured ones.", "threshold_shift_of_all_cells_V": {"mean": -0.302, "standard_error": 0.087, "cells": 124, "mean_from_the_stack_with_no_layer": -0.033}, "r2SCAN": {"vacuum_step_hafnia_less_silica_eV": 1.08, "slab_gap_eV": 2.761, "highest_filled_state_shares": {"Si": 0.0, "O": 0.95, "Hf": 0.05, "C": 0.0, "Dy": 0.0}, "lowest_empty_state_shares": {"Si": 0.05, "O": 0.47, "Hf": 0.0, "C": 0.48, "Dy": 0.0}, "threshold_shift_V": -2.921, "largest_force_left_eV_per_angstrom": 0.108, "dopants": {"C": {"effective_coordination_number": 2.69, "oxygen_bond_angstrom": 1.251, "share_of_its_oxygens_on_Si": 0.18, "share_of_its_oxygens_on_Hf": 0.27}, "Dy": {"effective_coordination_number": 4.89, "oxygen_bond_angstrom": 2.236, "share_of_its_oxygens_on_Si": 0.29, "share_of_its_oxygens_on_Hf": 0.41}}, "Si_O_Si_bridges": 45, "oxygens_on_one_Si": 6, "O_O_bonds": 0}, "structure_from_the_learned_potentials": {"cell_angstrom": [10.5, 10.5, 30.0], "elements": "Si O O O O Si Si O O O Si O Si O O Si Si O Si Si O O O O O O O Si O O Si O O O O O O O Si O Si Si O O Si O Si O O O O Si O O O O Si O O O Si O O Si O O Si O O Si Si Si O O O O Hf O O Hf Hf O O O O O Hf O O O O O Hf O O O Hf O O O O O O Hf O O Hf Hf Hf O O O O O Hf O O Hf Hf Hf O O Hf O O Hf O O O O Hf Hf O O Hf O Hf O Hf Hf O Hf Hf O C C O O O O Dy O O O O O O Dy Dy C O O C Dy O O", "tags": "1111101001001000110101010100110100111100100110101001001000011110010110111121112112111211121211222122111121221212211111122222212121221122221222221111111111111111111111", "positions_angstrom": [[8.048, 2.995, 14.204], [7.143, 7.711, 12.738], [2.794, 8.874, 10.768], [8.804, 9.835, 12.363], [6.919, 3.948, 14.974], [1.683, 9.349, 6.011], [9.262, 6.672, 9.739], [3.358, 4.165, 8.606], [4.925, 0.256, 5.768], [8.652, 7.89, 10.584], [9.61, 0.079, 6.195], [5.833, 0.377, 8.235], [3.612, 2.08, 11.488], [0.012, 7.313, 8.887], [5.95, 8.423, 5.439], [5.747, 9.278, 8.505], [8.007, 2.261, 10.063], [3.029, 3.514, 11.916], [7.364, 8.308, 6.283], [6.392, 1.061, 12.324], [2.105, 6.207, 7.854], [0.521, 4.033, 12.396], [8.967, 1.576, 6.017], [8.479, 4.044, 12.984], [4.511, 8.769, 7.56], [5.352, 8.745, 9.967], [7.072, 8.589, 7.866], [4.584, 9.181, 5.965], [5.933, 10.064, 12.6], [2.734, 0.82, 11.944], [1.116, 0.447, 8.316], [5.102, 2.025, 12.099], [8.209, 4.13, 6.707], [3.106, 8.949, 5.288], [9.82, 7.806, 13.15], [2.309, 5.978, 12.683], [7.184, 1.176, 10.853], [1.509, 4.814, 15.436], [8.014, 2.541, 6.939], [8.266, 6.064, 8.607], [8.526, 8.226, 12.154], [0.682, 6.831, 7.482], [0.907, 7.991, 6.404], [0.948, 9.723, 12.511], [5.762, 8.512, 13.135], [1.533, 2.036, 8.301], [10.087, 9.502, 13.358], [8.243, 2.182, 8.511], [1.604, 5.052, 10.288], [2.145, 10.183, 7.323], [6.48, 2.259, 6.531], [1.889, 10.115, 11.258], [10.131, 0.107, 7.752], [10.202, 5.732, 6.826], [7.265, 1.771, 13.464], [7.892, 6.78, 6.114], [8.597, 5.654, 7.058], [3.987, 2.076, 7.341], [8.492, 9.428, 5.875], [9.402, 5.5, 10.877], [1.915, 4.692, 11.865], [3.745, 6.542, 9.904], [9.248, 2.899, 10.794], [5.31, 1.259, 6.972], [0.48, 10.253, 5.317], [3.692, 1.95, 9.882], [3.064, 2.584, 8.539], [1.113, 0.053, 9.897], [4.622, 7.77, 12.22], [2.675, 5.5, 9.174], [4.107, 7.936, 10.697], [9.553, 4.168, 11.793], [10.477, 10.077, 17.425], [3.658, 2.717, 20.94], [1.933, 9.308, 22.899], [1.995, 2.911, 18.97], [7.061, 9.432, 19.221], [3.691, 7.968, 20.83], [8.932, 9.308, 22.897], [3.621, 9.394, 19.341], [1.915, 6.833, 20.576], [3.683, 8.982, 24.711], [3.707, 5.434, 21.058], [8.887, 5.13, 19.191], [9.453, 7.842, 18.754], [1.929, 1.336, 22.697], [0.246, 4.113, 19.335], [0.2, 5.426, 21.007], [0.19, 7.951, 20.921], [5.432, 4.056, 22.897], [5.403, 0.145, 19.059], [8.933, 4.06, 22.901], [5.419, 6.82, 20.557], [7.315, 2.68, 20.514], [3.682, 1.289, 24.651], [0.181, 6.541, 24.662], [3.684, 10.421, 23.181], [9.524, 2.429, 18.679], [7.182, 6.54, 24.657], [1.933, 4.06, 22.896], [1.992, 0.196, 19.132], [7.076, 0.209, 21.063], [3.717, 0.18, 21.023], [5.437, 1.531, 20.557], [0.185, 3.73, 24.71], [7.264, 7.902, 20.532], [5.432, 7.836, 24.287], [0.181, 10.423, 23.182], [6.997, 4.23, 19.279], [7.181, 3.73, 24.712], [0.16, 4.255, 17.099], [0.181, 8.984, 24.71], [8.93, 1.336, 22.7], [1.956, 5.4, 19.121], [3.63, 4.115, 19.494], [5.292, 2.965, 19.042], [5.306, 8.12, 18.897], [8.997, 1.492, 20.538], [9.034, 6.756, 20.48], [8.932, 7.836, 24.288], [8.933, 6.587, 22.703], [3.684, 6.54, 24.659], [5.432, 2.584, 24.287], [5.43, 1.335, 22.701], [0.182, 1.29, 24.654], [1.94, 1.578, 20.591], [7.18, 8.981, 24.712], [0.198, 2.742, 20.862], [5.43, 6.583, 22.704], [7.353, 8.862, 17.245], [8.932, 2.585, 24.286], [1.931, 7.837, 24.291], [3.648, 9.14, 17.036], [7.061, 5.418, 21.008], [0.183, 5.175, 23.188], [5.433, 9.306, 22.895], [3.683, 5.174, 23.186], [7.183, 1.289, 24.658], [0.275, 9.41, 19.377], [7.183, 5.172, 23.185], [1.931, 6.587, 22.706], [1.932, 2.585, 24.283], [7.184, 10.423, 23.184], [3.682, 3.731, 24.711], [0.572, 5.105, 16.247], [6.942, 4.558, 16.163], [5.326, 5.468, 19.016], [9.181, 2.468, 15.159], [0.228, 0.204, 21.035], [1.938, 8.185, 19.026], [9.415, 8.431, 16.622], [1.928, 8.827, 15.594], [5.718, 5.126, 11.562], [5.487, 8.435, 14.672], [6.745, 3.692, 10.058], [3.302, 7.165, 16.07], [0.04, 6.315, 16.121], [10.261, 1.654, 16.836], [1.665, 6.822, 14.49], [6.227, 4.401, 10.852], [9.932, 9.882, 14.864], [8.832, 10.405, 19.319], [2.926, 8.418, 16.258], [5.57, 7.686, 16.671], [6.62, 5.775, 16.184], [7.254, 3.885, 17.175]]}, "structure_after_r2SCAN": {"cell_angstrom": [10.5, 10.5, 30.0], "elements": "Si O O O O Si Si O O O Si O Si O O Si Si O Si Si O O O O O O O Si O O Si O O O O O O O Si O Si Si O O Si O Si O O O O Si O O O O Si O O O Si O O Si O O Si O O Si Si Si O O O O Hf O O Hf Hf O O O O O Hf O O O O O Hf O O O Hf O O O O O O Hf O O Hf Hf Hf O O O O O Hf O O Hf Hf Hf O O Hf O O Hf O O O O Hf Hf O O Hf O Hf O Hf Hf O Hf Hf O C C O O O O Dy O O O O O O Dy Dy C O O C Dy O O", "tags": "1111101001001000110101010100110100111100100110101001001000011110010110111121112112111211121211222122111121221212211111122222212121221122221222221111111111111111111111", "positions_angstrom": [[8.041, 3.096, 14.192], [7.11, 7.8, 12.776], [2.828, 8.879, 10.657], [8.795, 9.847, 12.101], [6.882, 4.114, 14.798], [1.683, 9.349, 6.011], [9.251, 6.67, 9.73], [3.358, 4.165, 8.606], [4.925, 0.256, 5.768], [8.453, 7.835, 10.473], [9.61, 0.079, 6.195], [5.833, 0.377, 8.235], [3.634, 2.106, 11.496], [0.012, 7.313, 8.887], [5.95, 8.423, 5.439], [5.747, 9.278, 8.505], [8.065, 2.303, 10.077], [3.035, 3.53, 11.931], [7.364, 8.308, 6.283], [6.416, 1.113, 12.354], [2.105, 6.207, 7.854], [0.546, 4.044, 12.404], [8.967, 1.576, 6.017], [8.449, 4.021, 12.848], [4.511, 8.769, 7.56], [5.384, 8.729, 9.956], [7.072, 8.589, 7.866], [4.584, 9.181, 5.965], [5.927, 10.117, 12.567], [2.788, 0.803, 11.912], [1.116, 0.447, 8.316], [5.128, 2.073, 12.086], [8.209, 4.13, 6.707], [3.106, 8.949, 5.288], [9.802, 7.801, 12.87], [2.283, 6.051, 12.682], [7.228, 1.253, 10.887], [1.112, 5.232, 15.324], [8.014, 2.541, 6.939], [8.266, 6.064, 8.607], [8.434, 8.242, 12.025], [0.682, 6.831, 7.482], [0.907, 7.991, 6.404], [0.975, 9.671, 12.397], [5.705, 8.579, 13.151], [1.533, 2.036, 8.301], [10.045, 9.501, 13.12], [8.243, 2.182, 8.511], [1.63, 5.058, 10.303], [2.145, 10.183, 7.323], [6.48, 2.259, 6.531], [1.95, 10.111, 11.206], [10.131, 0.107, 7.752], [10.202, 5.732, 6.826], [7.274, 1.806, 13.513], [7.892, 6.78, 6.114], [8.597, 5.654, 7.058], [3.987, 2.076, 7.341], [8.492, 9.428, 5.875], [9.463, 5.518, 10.854], [1.936, 4.731, 11.904], [3.777, 6.53, 9.878], [9.375, 2.917, 10.703], [5.31, 1.259, 6.972], [0.48, 10.253, 5.317], [3.698, 1.97, 9.882], [3.064, 2.584, 8.539], [1.126, 0.059, 9.879], [4.61, 7.805, 12.198], [2.675, 5.5, 9.174], [4.13, 7.924, 10.674], [9.605, 4.17, 11.754], [10.047, 10.532, 17.159], [3.158, 3.29, 20.641], [1.483, 9.866, 22.642], [1.501, 3.435, 18.615], [6.583, 9.994, 18.995], [3.233, 8.536, 20.605], [8.481, 9.866, 22.641], [3.175, 9.95, 19.092], [1.473, 7.401, 20.342], [3.233, 9.539, 24.455], [3.306, 5.985, 20.755], [8.427, 5.654, 18.986], [9.119, 8.282, 18.524], [1.479, 1.893, 22.441], [-0.221, 4.684, 19.135], [-0.245, 6.0, 20.768], [-0.245, 8.524, 20.707], [4.982, 4.614, 22.641], [4.942, 0.742, 18.789], [8.483, 4.617, 22.644], [4.971, 7.37, 20.332], [6.878, 3.21, 20.234], [3.232, 1.846, 24.395], [-0.269, 7.099, 24.405], [3.234, 10.978, 22.924], [9.191, 2.89, 18.488], [6.732, 7.097, 24.4], [1.483, 4.617, 22.639], [1.505, 0.8, 18.783], [6.61, 0.767, 20.794], [3.232, 0.749, 20.74], [4.981, 2.098, 20.299], [-0.265, 4.288, 24.454], [6.845, 8.449, 20.283], [4.982, 8.393, 24.031], [-0.269, 10.98, 22.925], [6.556, 4.776, 19.046], [6.731, 4.288, 24.456], [-0.352, 4.854, 16.937], [-0.269, 9.541, 24.454], [8.48, 1.894, 22.444], [1.488, 5.944, 18.894], [3.154, 4.667, 19.202], [4.834, 3.567, 18.81], [4.857, 8.711, 18.753], [8.556, 2.006, 20.292], [8.602, 7.312, 20.262], [8.481, 8.394, 24.031], [8.483, 7.145, 22.447], [3.234, 7.097, 24.403], [4.982, 3.142, 24.03], [4.98, 1.892, 22.444], [-0.268, 1.847, 24.397], [1.469, 2.129, 20.337], [6.73, 9.539, 24.455], [-0.227, 3.319, 20.659], [4.98, 7.14, 22.447], [6.901, 9.198, 17.113], [8.482, 3.142, 24.03], [1.481, 8.394, 24.034], [3.382, 9.55, 16.803], [6.563, 5.955, 20.751], [-0.268, 5.732, 22.932], [4.983, 9.864, 22.639], [3.233, 5.731, 22.929], [6.733, 1.846, 24.401], [-0.167, 9.928, 19.13], [6.733, 5.729, 22.929], [1.481, 7.145, 22.45], [1.482, 3.142, 24.027], [6.733, 10.98, 22.927], [3.232, 4.288, 24.454], [0.15, 5.623, 16.074], [6.726, 4.805, 15.942], [4.945, 6.114, 18.623], [9.218, 2.682, 15.135], [-0.198, 0.759, 20.764], [1.516, 8.748, 18.787], [8.948, 8.854, 16.443], [1.921, 9.256, 15.108], [5.795, 5.075, 11.748], [5.339, 8.551, 14.659], [6.862, 3.766, 10.148], [2.986, 7.524, 15.953], [-0.294, 6.848, 15.853], [10.394, 2.147, 16.928], [1.421, 7.166, 14.299], [6.331, 4.403, 11.007], [9.791, 9.824, 14.602], [8.397, 10.885, 19.091], [2.738, 8.829, 15.971], [5.216, 7.817, 16.714], [6.34, 5.996, 15.843], [6.942, 4.2, 17.018]]}, "notes_on_the_results": {"known_limit": "Where our DFT code holds a lanthanide's 4f shell in the core, it uses pslibrary's PAW files with an added f projector. That projector was set by agreement with VASP, so a repeat in VASP isn't wholly independent. "}, "run_times": ["melt and quench of 2 cells with the learned potential PET-MAD, 64 runs (166 atoms): 3,417 to 6,874 s each on 4 vCPUs (AMD EPYC, Intel Xeon).", "r²SCAN relaxation in our DFT code, 124 runs (166 atoms): 164 to 922 s each on 16 vCPUs (AMD EPYC, Intel Xeon).", "HSE06 single point in our DFT code, 4 runs (166 atoms): 474 to 797 s each on 16 vCPUs (AMD EPYC, Intel Xeon)."]}